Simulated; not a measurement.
{"formula": "AuBi", "space_group": "Fm-3m", "property": "plasma frequency and Fermi velocity", "method": {"name": "r²SCAN+rVV10", "program": "The DFT code and BoltzTraP2 26.3.1", "known_error": "In our tests on 28 metals, its plasma frequencies missed the measured ones by 13% in the median and were mostly too high, most of all in the magnets Fe and FeSn, at 1.7 and 2.6 times the measured."}, "notes": ["BoltzTraP2 interpolated the bands from 145 irreducible k-points. The sums over the Fermi surface are at 300 K, without spin–orbit coupling. The plasma frequency is Drude's, unscreened. All electrons are taken to have one mean free path λ, which isn't calculated. Correlations that make electrons heavier are left out."], "structure": {"cell": {"a": 5.849}, "sites": [["Au", "4a", 0, 0, 0], ["Bi", "4b", 0.5, 0.5, 0.5]], "relaxed_in": "r²SCAN+rVV10", "starting_structure": "a calculated one from the Alexandria database"}, "values": {"plasma_frequency_eV": 9.7, "rms_fermi_velocity_1e5_m_per_s": 13.9, "resistivity_times_mean_free_path_1e-16_ohm_m2": 7.45}, "ground_state": {"method": "r²SCAN+rVV10", "program": "dft", "energy_above_hull_meV_per_atom": 34, "magnetic_order": "none"}, "notes_on_the_results": {"notes": ["On their own k-mesh, these sums have 0.47 states per eV and atom at the Fermi level.", "The remaining notes are on the crystal's structure and ground state.", "The crystal lies 34 meV per atom above another structure of this formula, one from Alexandria in space group P6_3/mmc."]}, "run_times": {"this_property": ["r²SCAN+rVV10 single point with band energies, 3 runs (2 atoms, 1,024 k-points): from 9 s (bands at 56 k-points) to 13 s (bands at 320 k-points) on 4 vCPUs (Intel Xeon), summing to 32 s.", "BoltzTraP2, band interpolation and Boltzmann transport, 2 runs (2 atoms, 4 bands): 9 s (56 irreducible k-points) and 9 s (145 irreducible k-points) on 4 vCPUs (AMD EPYC).", "Together these used 3.3 vCPU-minutes."]}}